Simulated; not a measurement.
{"formula": "ZrNBr", "space_group": "R-3m", "property": "point defect", "of": {"defect": "C on N's site"}, "method": {"name": "DD-RSH-CAM supercell at one k-point, with the atoms held where r²SCAN+rVV10 left them after a search in PBEsol, and corrected for its size", "program": "VASP 6.6.1, with our DFT code for the band gap and the permittivities, and pydefect 0.10.1 for the correction", "known_error": "Four deep acceptors' levels were 0.4 to 1.2 eV deeper than measured."}, "notes": ["Charges from +3 to −1 were calculated, in a supercell of 48 atoms whose images lie 9.6 Å apart. There, at one mean-value k-point, away from Γ, VASP relaxed 15 defect structures with PBEsol, and then, with r²SCAN+rVV10, the best at each charge that the defect held. A relaxation stops, often at its first step in the second functional, once it is predicted to gain under 4 meV more in the first or 8 meV in the second, and that gain is counted. One that runs out of steps may have up to 50 meV left. The size correction (after Kumagai and Oba) uses a static permittivity of 5.9 to 14.4 by axis.", "VASP then ran DD-RSH-CAM on six of the defect's structures and on the perfect cell, with the atoms held. Those are the states that were stable in r²SCAN or might become so, and the hybrid hasn't tested any other charge. The valence-band top is the perfect cell's highest level, moved by r²SCAN's step from its k-point to the true top, and the gap of 2.9 eV is DD-RSH-CAM's by our DFT code. DD-RSH-CAM's share of exact exchange falls from 100% at short range to 18% at long range, which is the inverse of the crystal's electronic permittivity, and is half way between at 0.4 Å. Where a band edge is made of d levels whose shell isn't full, DD-RSH-CAM's gap can be far too wide: by 1 to 3 eV in the monoxides from MnO to NiO (Liu et al., 2020, J. Phys.: Condens. Matter 32, 015502). In our tests it is 0.7 eV too wide in TiO₂, whose shell is empty, and in LiCoO₂, whose cobalt has no moment, it is 6.5 eV where HSE06 gives 4.2.", "Only the nearest neighbours are listed, so longer bonds may be left out.", "The remaining notes are on the crystal's structure and ground state.", "The gap in r²SCAN+rVV10 is typically 20 to 30% too narrow, by our tests."], "caution": "Some of these results are doubtful; see the notes after them.", "values": {"host_band_gap_eV": 2.9, "stable_charges": [3, 2, -1], "further_charges_may_be_stable": true, "transition_levels": [{"charges": "+3/+2", "above_valence_band_eV": 0.65, "below_conduction_band_eV": 2.25}, {"charges": "+2/-1", "above_valence_band_eV": 1.3, "below_conduction_band_eV": 1.59}]}, "structure": {"cell": {"a": 3.641, "c": 29.342}, "sites": [["Zr", "6c", 0, 0, 0.1224], ["N", "6c", 0, 0, 0.1961], ["Br", "6c", 0, 0, 0.3884]], "relaxed_in": "r²SCAN+rVV10", "starting_structure": "a calculated one from the Materials Project"}, "ground_state": {"method": "r²SCAN+rVV10", "program": "our DFT code", "energy_above_hull_meV_per_atom": 0, "magnetic_order": "none"}, "notes_on_the_results": {"notes": ["As the Fermi level rises through the gap, the defect's charge goes from +3 to +2, then −1. (+3/+2) lies 0.65 eV above the valence-band top and 2.25 eV below the conduction-band bottom. (+2/−1) lies 1.30 eV above the valence-band top and 1.59 eV below the conduction-band bottom. It takes more than one electron at once, but there the charge +1 lies 0.04 eV higher and 0 lies 0.08 eV higher, so near that a negative U isn't shown.", "Counting from the valence-band top, the study from r²SCAN+rVV10's energies, in HSE06's gap of 2.4 eV, has (+3/+2) at 0.25 eV; (+2/0) at 0.89 eV; (0/−1) at 0.90 eV. That puts (+3/+2) 2.11 eV, (+2/0) 1.47 eV and (0/−1) 1.47 eV below HSE06's conduction-band bottom.", "At a charge of −1, it has 4 Zr at 2.15 Å, where N had 4 Zr at 2.15 Å. At a charge of +2, with one unpaired electron and 60% of the atoms' spin on one C and one N, it has 1 N at 1.42 Å and 2 Zr at 2.18 to 2.24 Å, where N had 4 Zr at 2.15 Å (of which 2 Zr are now 2.51 Å away), and lies 0.7 Å off the site. At a charge of +3, it has 1 N at 1.32 Å and 2 Zr at 2.23 Å, where N had 4 Zr at 2.15 Å (of which 2 Zr are now 2.61 Å away), and lies 0.7 Å off the site, and one N atom has moved 0.7 Å towards the defect's site.", "At a charge of +3, DD-RSH-CAM leaves a force of 1.2 eV/Å, net of any in the perfect cell, on an atom, so that state might gain up to some tenths of an eV by relaxing."]}, "run_times": {"this_property": ["Our DFT code, r²SCAN DFPT permittivity and Born charges with their ground state (6 atoms, 169 k-points, further k-points of its own for the field's response): 21 s on 4 vCPUs (AMD EPYC).", "Our DFT code, RPA@r²SCAN dielectric matrix at one q-point with its ground state (6 atoms, 16 k-points, 1,008 empty bands, 150 eV screening cutoff): 12 s on 16 vCPUs (AMD EPYC).", "Our DFT code, DD-RSH-CAM single point (6 atoms, 100 k-points): 24 s on 16 vCPUs (AMD EPYC).", "Our DFT code, DD-RSH-CAM's screened stand-in single point with band energies (6 atoms, 100 k-points, bands at 1 k-point): 21 s on 16 vCPUs (AMD EPYC).", "Our DFT code, r²SCAN single point, 2 runs (6 atoms): 6 s (100 k-points) and 9 s (432 k-points) on 4 vCPUs (AMD EPYC).", "Our DFT code, r²SCAN single point with band energies, 2 runs (6 atoms, 100 k-points): 7 s (bands at 33 k-points) and 8 s (bands at 81 k-points) on 4 vCPUs (AMD EPYC).", "Our DFT code, HSE06 single point with band energies (6 atoms, 100 k-points, bands at 1 k-point): 21 s on 16 vCPUs (AMD EPYC).", "Our DFT code, r²SCAN single point with band energies (6 atoms, 169 k-points, bands at 4 k-points): 6 s on 4 vCPUs (AMD EPYC).", "Our DFT code, r²SCAN DFPT Γ-point phonons, permittivity and Born charges with their ground state (6 atoms, 169 k-points, further k-points of its own for the field's response): 14 s on 16 vCPUs (AMD EPYC).", "pydefect, finite-size charge corrections, 26 runs: 2 to 5 s each on 4 vCPUs (AMD EPYC), summing to 68 s.", "Its runs, timed or not, include those on the perfect crystal, and the semilocal search for the defect's structures."]}}